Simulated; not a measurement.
{"formula": "Tl3NpSb2Te6", "space_group": "C2/m", "property": "Mössbauer parameters", "of": {"nucleus": "121Sb"}, "method": {"name": "r²SCAN+rVV10", "program": "dft", "known_error": "In our tests its isomer shifts missed 16 measured ones by 0.5 mm/s on average, and its quadrupole couplings missed 83 measured ones of various elements, three of them Sb's, by 10% in the median."}, "notes": ["The parameters are for atoms at rest. Velocities are for the γ ray of 37.13 keV. The coupling is eQVzz, for the ground level's tabulated quadrupole moment Q of −543 mb (Stone, IAEA, INDC(NDS)-0833, 2021).", "The hyperfine field rests on the calculated magnetic order, leaves out its orbital and dipolar parts, and isn't given as a value. At Sb in Pd₂MnSb it was 15% too large (Phys. Rev. C 13, OSTI 7362589).", "The isomer shift is against InSb, from the density at the nucleus by a straight line that is fitted to the measured shifts of 16 sites. In our tests that line put InSb itself at +0.47 mm/s, and not at zero. How well it ranks similar crystals hasn't been tested.", "Spin–orbit coupling is left out, which can move the gradients at and beside Tl, Np, Sb and Te. In our tests it moved some heavy elements' by next to nothing, and Bi's in Bi₂Se₃ by over half.", "The gradients are those of the magnetic state, whose order, uneven filling of the orbitals or slight distortion can give a site a gradient or an asymmetry that the structure's symmetry forbids.", "The remaining notes are on the crystal's structure and ground state.", "A partly filled 5f shell has several states in r²SCAN, and a calculation can end in one that is up to 0.1 eV per atom above the lowest, with another gap and another ranking of the magnetic orders.", "The ground state's moments on neptunium are the spins alone, without the orbital moments that spin–orbit coupling brings. The real moments on neptunium, and their order, may be quite different, or they may vanish.", "The ground state's band edges weren't searched for again with spin–orbit coupling, so its gap with that may be too wide. The ground state's two gaps alone don't show whether spin–orbit coupling has inverted the bands.", "With moments on an open 5f shell, the gap in r²SCAN+rVV10 was typically one to two thirds of HSE06's in our tests, both without spin–orbit coupling, which may narrow them.", "With spin–orbit coupling a gap in r²SCAN+rVV10 is usually too narrow, unless the bands are inverted, so it needn't be nearer the real one than the gap without.", "r²SCAN+rVV10 can choose the wrong magnetic order, or give one to a crystal that really has none."], "caution": "The crystal's structure or ground state is in some doubt; see the notes after the results.", "values": {"sites": {"Sb": {"isomer_shift_mm_per_s": -6.75, "quadrupole_coupling_mm_per_s": 1.51, "Vzz_1e21_V_per_m2": -3.43, "asymmetry": 0.22, "Vzz_axis": "at 54° to its shortest bond (to Te)", "contact_hyperfine_field_T": null}}}, "structure": {"cell": {"a": 7.739, "b": 13.382, "c": 8.352, "beta": 107.95}, "sites": [["Tl", "2a", 0, 0, 0], ["Tl", "4g", 0, 0.3372, 0], ["Np", "2d", 0, 0.5, 0.5], ["Sb", "4h", 0, 0.1663, 0.5], ["Te", "4i", 0.2318, 0, 0.7163], ["Te", "8j", 0.2439, 0.3302, 0.7209]], "relaxed_in": "r²SCAN+rVV10", "starting_structure": "a calculated one from the Alexandria database"}, "ground_state": {"method": "r²SCAN+rVV10", "program": "dft", "energy_above_hull_meV_per_atom": 10, "magnetic_order": "antiferromagnetic", "kind_of_order_is_decided_in_this_method": false}, "notes_on_the_results": {"notes": ["At Sb the calculation gives a contact hyperfine field of size 1.8 T.", "By Löwdin's projections, Sb's valence shell holds 1.94 s and 2.65 p electrons, of which the p orbital along the axis of Vzz holds 0.90 electrons, and the two across it 0.87 each on average. These counts move charge from anions to cations, so they compare only between sites with like neighbours, and to about 0.03 electron. In our tests an imbalance of under 0.2 electron followed the gradient poorly. In a few test crystals an s electron was worth about −19 mm/s of shift, and a p electron +1.", "The remaining notes are on the crystal's structure and ground state.", "Its orders lie further apart than couplings of spins could put them, mostly by their fillings of the 5f orbitals, so the order is in doubt."]}, "run_times": {"this_property": ["r²SCAN+rVV10 single point with electric field gradients (24 atoms, 60 k-points, spin-polarised): 13 min on 32 vCPUs (Intel Xeon).", "r²SCAN+rVV10 single point (24 atoms, 60 k-points, spin-polarised): 38 min on 16 vCPUs (Intel Xeon).", "Together these used 17 vCPU-hours."]}}